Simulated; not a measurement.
{"formula": "Ca2Ga2Se2S3", "space_group": "P-3m1", "property": "lattice thermal conductivity", "of": {"temperature_K": 600}, "method": {"name": "the phonons' Boltzmann equation with three-phonon, four-phonon and isotope scattering, and wave-like tunnelling between branches, on forces from r²SCAN+rVV10", "program": "The DFT code, phono3py 4.13 and FourPhonon 1.3, with our own scripts for the force constants", "known_error": "In our test of r²SCAN+rVV10 near 300 K on 14 crystals of layers or chains, and none of molecules, it was typically a factor of 1.4 from the measured value, and mostly too high."}, "notes": ["The crystal is taken as perfectly ordered, and any mixing of its elements on one kind of site, as in a solid solution, would usually lower the conductivity, and greatly if their masses differ widely.", "The conductivity is a mean over directions, for the perfect lattice as it is at 0 K, whether or not that survives to this temperature.", "The force constants were fitted to the forces in 100 randomly displaced supercells, with Born charges found by perturbation theory with r²SCAN.", "The strongest bonds set the cubic forces' share, which says little of a loosely held atom.", "The carriers' medians are weighted by the heat that each mode carries, and that of the free path needn't be the product of the other two. These medians follow whichever modes still carry the heat, so more scattering can raise them.", "Branches are counted from the lowest at each wavevector.", "The phonons' mesh has 867 wavevectors, and a listed mode's share of the heat is that of all its equivalent wavevectors together. The modes nearest Γ also stand for the longer waves that the mesh misses, so their shares, and those of the lowest frequencies, depend on the mesh.", "Tunnelling between branches is in the conductivity, and is left out of the shares of the heat and of the medians.", "An element's sites are numbered in the order in which the structure lists them.", "Wavevectors q are in the reciprocal axes of the conventional cell.", "The remaining notes are on the crystal's structure and ground state.", "The gap in r²SCAN+rVV10 is typically 20 to 30% too narrow, by our tests."], "caution": "Some of these results are doubtful; see the notes after them.", "values": {"conductivity_W_per_m_K": 4.5, "conductivity_by_axis_W_per_m_K": {"a": 6.3, "b": 6.3, "c": null}, "isotopically_pure_conductivity_W_per_m_K": 4.5, "conductivity_in_100_nm_grains_W_per_m_K": 3.4, "frequency_below_which_heat_is_carried_in_100_nm_grains_cm-1": {"50%": 71, "90%": 135}, "percent_of_heat_by_the_lowest_three_branches_in_100_nm_grains": 45, "lattice_thermal_diffusivity_mm2_per_s": 2.6, "isochoric_heat_capacity_MJ_per_m3_K": 1.69, "heat_carriers": {"median_free_path_nm": 25, "median_speed_km_per_s": 2.4, "median_lifetime_ps": 9.4, "percent_of_heat_capacity_that_carries_half_the_heat": 2.7}, "frequency_below_which_heat_is_carried_cm-1": {"50%": 63, "90%": 122}, "percent_of_heat_by_frequency_cm-1": {"0 to 20": 5, "20 to 40": 22, "40 to 60": 19, "60 to 80": 22, "80 to 100": 15, "100 to 120": 6, "120 to 140": 4, "140 to 160": 1, "160 to 180": 1, "over 180": 4}, "percent_of_heat_by_branch": {"1": 18, "2": 17, "3": 17, "4": 11, "5": 7, "6": 7, "7 to 27": 24}, "modes_that_carry_the_most_heat": [{"branch": 3, "at": "q = (1/17, 0, 0)", "equivalent_wavevectors": 6, "frequency_cm-1": 29, "speed_km_per_s": 4.9, "lifetime_ps": 36, "percent_of_heat": 4.3}, {"branch": 2, "at": "q = (1/17, 0, 0)", "equivalent_wavevectors": 6, "frequency_cm-1": 16, "speed_km_per_s": 2.8, "lifetime_ps": 66, "percent_of_heat": 2.5}, {"branch": 3, "at": "q = (0, 1/17, 1/3)", "equivalent_wavevectors": 6, "frequency_cm-1": 33, "speed_km_per_s": 3.8, "lifetime_ps": 26, "percent_of_heat": 2.2}, {"branch": 3, "at": "q = (1/17, 0, 1/3)", "equivalent_wavevectors": 6, "frequency_cm-1": 32, "speed_km_per_s": 3.7, "lifetime_ps": 25, "percent_of_heat": 2.0}, {"branch": 1, "at": "q = (1/17, 0, 0)", "equivalent_wavevectors": 6, "frequency_cm-1": 12, "speed_km_per_s": 2.4, "lifetime_ps": 60, "percent_of_heat": 2.0}, {"branch": 4, "at": "q = (1/17, 1/17, 0)", "equivalent_wavevectors": 6, "frequency_cm-1": 48, "speed_km_per_s": 4.2, "lifetime_ps": 20, "percent_of_heat": 1.5}, {"branch": 2, "at": "q = (0, 1/17, 1/3)", "equivalent_wavevectors": 6, "frequency_cm-1": 21, "speed_km_per_s": 2.4, "lifetime_ps": 37, "percent_of_heat": 1.2}, {"branch": 4, "at": "q = (1/17, 1/17, 1/3)", "equivalent_wavevectors": 12, "frequency_cm-1": 47, "speed_km_per_s": 2.9, "lifetime_ps": 20, "percent_of_heat": 1.2}], "heat_capacity_weighted_anharmonic_linewidth_percent_of_frequency": 2.5, "cubic_forces_at_classical_thermal_displacements_percent_of_harmonic": 28, "four_phonon_percent_of_heat_carrying_phonons_scattering": 14, "tunnelling_percent_of_conductivity": 5}, "structure": {"cell": {"a": 3.933, "c": 16.138}, "sites": [["Ca", "2d", "1/3", "2/3", 0.1033], ["Ga", "2d", "1/3", "2/3", 0.6662], ["Se", "2d", "1/3", "2/3", 0.3991], ["S", "1a", 0, 0, 0], ["S", "2d", "1/3", "2/3", 0.8012]], "relaxed_in": "r²SCAN+rVV10", "starting_structure": "a calculated one, made by putting other elements into a structure from the Materials Project or the Crystallography Open Database and relaxing it with the learned potential PET-OMat"}, "ground_state": {"method": "r²SCAN+rVV10", "program": "dft", "energy_above_hull_meV_per_atom": 35, "magnetic_order": "none"}, "notes_on_the_results": {"notes": ["The lowest value by direction isn't settled, since much of it is tunnelling between modes, which this method overestimates across weakly bound layers or chains. So only the highest counts as a value.", "The conductivity would be 18% higher without four-phonon scattering, and 7% lower in the relaxation-time approximation.", "Our own correction for the longest sound waves, which phono3py's mesh samples poorly, gives 7% of the conductivity.", "The grains' walls are taken to scatter every phonon. The conductivity in grains includes 0.22 W/(m K) of tunnelling, which was calculated again with the walls' scattering added to the modes' widths.", "Tunnelling isn't calculated again for the mean values without four-phonon scattering and with one isotope of each element, but is held at 0.21 W/(m K).", "By the fitted force constants, the lowest optical mode at Γ is 34 cm⁻¹, moving the atoms mostly perpendicular to c, with 50% of its kinetic energy on Se and 48% on Ga; and the lowest mode of the waves that double the cell, at A, is 16 cm⁻¹, moving the atoms mostly perpendicular to c, with 29% of its kinetic energy on Se, 26% on Ga, 24% on S (16% on S2) and 21% on Ca. Under 40 cm⁻¹ the fit can be off by tens of cm⁻¹, and can hide a weak instability. A mode can be low because its atoms are heavy, so these shares needn't show which atom is held most loosely.", "A separate calculation of its harmonic spectrum, by frozen waves, found no imaginary mode at its own wavevectors."]}, "run_times": {"this_property": ["Drawing of randomly displaced supercells: 1 s on 4 vCPUs (AMD EPYC).", "r²SCAN+rVV10 single point, 86 runs: from 7 s (36 atoms, 9 k-points) to 26 s (45 atoms, 24 k-points) on 16 vCPUs (AMD EPYC), summing to 15 min.", "r²SCAN+rVV10 single point, 18 runs (27 atoms): from 15 s (9 k-points) to 22 s (10 k-points) on 4 vCPUs (AMD EPYC), summing to 5.5 min.", "r²SCAN DFPT permittivity and Born charges with their ground state (9 atoms, 144 k-points, further k-points of its own for the field's response): 27 s on 16 vCPUs (AMD EPYC).", "phono3py and FourPhonon, phonon Boltzmann transport with three-phonon scattering and randomly sampled four-phonon processes, after a fit of force constants to given forces (9 atoms, 867 three-phonon q-points): 2.3 min on 16 vCPUs (AMD EPYC).", "Together these used 5.0 vCPU-hours."]}}